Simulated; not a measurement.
{"formula": "InTeCl", "space_group": "P2_1/c", "property": "surface energy and band edges", "of": {"face": "(1 0 0)", "termination": "TeCl, with In at 1.39 Å beneath it as cut"}, "method": {"name": "r²SCAN+rVV10 on a slab, with HSE06 for the band edges that are marked so", "program": "dft", "known_error": "In our tests on ten faces, ionisation energies were on average 0.4 eV off in HSE06 and 0.8 in r²SCAN, and up to 1.1 and 1.7 too low (MgO), and seven faces' affinities 0.3 and 0.4 eV off on average, and up to 0.9 and 1.2; the surface energy is untested."}, "notes": ["Layers, chains or molecules can stay where the learned potential left them, with forces under the limit, so the outer atoms' moves are unsure.", "The cut breaks no bond between nearest neighbours.", "The slab is bare and stoichiometric. A learned potential (PET-OMat) chose its cut and starting positions, from which r²SCAN+rVV10 relaxed it, with its middle held. A reconstruction may have been missed.", "The remaining notes are on the crystal's structure and ground state.", "The gap in r²SCAN+rVV10 is typically 20 to 30% too narrow, by our tests.", "With spin–orbit coupling a gap in r²SCAN+rVV10 is usually too narrow, so it needn't be nearer the real one than the gap without."], "caution": "The crystal's structure or ground state is in some doubt; see the notes after the results.", "values": {"surface_energy_J_per_m2": 0.18, "cleavage_energy_meV_per_A2": 22.7, "ionisation_energy_eV": 6.46, "electron_affinity_eV": 4.33, "ionisation_energy_hse06_eV": 6.71, "electron_affinity_hse06_eV": 4.17, "gap_at_face_eV": 2.13, "tensile_surface_stress_averaged_over_directions_N_per_m": 0.1, "outer_atoms_move_out_from_slab_middle_A": {"Te": -0.07, "Cl": 0.03}}, "structure": {"cell": {"a": 7.413, "b": 14.213, "c": 7.059, "beta": 93.99}, "sites": [["In", "4e", 0.1777, 0.1889, 0.3678], ["In", "4e", 0.2066, 0.0246, 0.8727], ["Te", "4e", 0.1599, -0.0017, 0.2658], ["Te", "4e", 0.3988, 0.1725, 0.7264], ["Cl", "4e", 0.0662, 0.7341, 0.475], ["Cl", "4e", 0.3896, 0.6025, 0.2665]], "relaxed_in": "r²SCAN+rVV10", "starting_structure": "a calculated one from the Materials Project", "slab": {"atoms": 72, "thickness_A": 22.2, "surface_cell": {"a": 7.06, "b": 14.21, "gamma": 90.0}}}, "ground_state": {"method": "r²SCAN+rVV10", "program": "dft", "energy_above_hull_meV_per_atom": 1, "magnetic_order": "none"}, "notes_on_the_results": {"notes": ["The values leave out spin–orbit coupling, which takes the crystal's gap from 2.13 to 1.99 eV, and can move both band edges.", "The remaining notes are on the crystal's structure and ground state.", "The ground state's band edges weren't searched for again with spin–orbit coupling, so its gap with that may be too wide."]}, "run_times": {"this_property": ["The learned potential PET-OMat, first guess at the structure, which DFT may not use (24 atoms): 13 s on 4 vCPUs (AMD EPYC).", "The learned potential PET-OMat, screening and relaxations of candidate slabs, 3 runs (at most 128 atoms): from 58 s (1 face) to 9.1 min (14 faces) on 16 vCPUs (AMD EPYC), summing to 12 min.", "r²SCAN+rVV10 relaxation in a fixed cell, 6 runs (cell with vacuum): from 37 s (72 atoms, 6 k-points, 4 steps) to 95 s (48 atoms, 3 k-points, 8 steps) on 16 vCPUs, summing to 7.0 min.", "r²SCAN+rVV10 single point, 10 runs: from 8 s (48 atoms, 2 k-points, cell with vacuum) to 63 s (48 atoms, 6 k-points, cell with vacuum) on 16 vCPUs, summing to 3.9 min.", "r²SCAN+rVV10 single point, 2 runs (24 atoms): 29 s (18 k-points) and 32 s (4 k-points, cell with vacuum) on 4 vCPUs (Intel Xeon).", "r²SCAN+rVV10 single point with band energies, 4 runs: from 12 s (24 atoms, 18 k-points, bands at 1 k-point) to 4.3 min (72 atoms, 6 k-points, bands at 17 k-points, cell with vacuum) on 16 vCPUs (Intel Xeon), summing to 8.3 min.", "r²SCAN+rVV10 single point with band energies (24 atoms, 12 k-points, bands at 1 k-point): 26 s on 4 vCPUs (Intel Xeon).", "HSE06 single point with band energies (24 atoms, 12 k-points, bands at 3 k-points): 43 s on 32 vCPUs (AMD EPYC).", "HSE06 single point, 3 runs (cell with vacuum): from 54 s (24 atoms, 4 k-points) to 2.3 min (48 atoms, 2 k-points) on 16 vCPUs (Intel Xeon), summing to 5.0 min.", "Together these used 10 vCPU-hours.", "These runs were for 3 cuts of its faces together."]}}